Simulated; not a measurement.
{"fragment": "SiCl3", "formula": "SiCl3", "face": "HfSi(210)", "about": "Part of a network of reactions for the thermal atomic layer deposition of HfSi on itself. The slab was cut from the crystal at rev-vdW-DF2's lattice (a = 6.878, b = 3.778, c = 5.234 Å), and is 6.0 Å thick, with its lowest 42% of atoms held and Si outermost. In rev-vdW-DF2 it had the lowest surface energy of 39 endings of 9 low-index faces that aren't polar, each in its smallest cell, at chemical potentials midway between those of the film's equilibria with its two neighbouring solids. In rev-vdW-DF2's tests of this slab with Cl, CO and an adatom, a finer k-mesh than the energies' moved an energy of adsorption by up to 0.004 eV (0.2%), a wider cell (where the site was the same) by 0.009 eV (0.5%), and more held layers by 0.07 eV (4.1%), where the percentages are of those energies' mean size.", "method": "Plane-wave PAW DFT. rev-vdW-DF2 made the structures and vibrations, from starts that learned potentials proposed, and r²SCAN+rVV10, optB88-vdW and RPBE are single points on those structures. optB88-vdW is close kin to rev-vdW-DF2, so their agreement shows little, and RPBE has no dispersion, so it binds large fragments too weakly. A star marks what is adsorbed. Each fragment is alone in its cell on a clean face, where a film that grows is crowded and rough. Energies are electronic, with no zero-point energy unless they say so. The slab is Hf24Si24, with its lowest 20 atoms held, in a cell of 1.07 nm² by 22.5 Å, with a dipole correction. Its k-mesh is 2×2 shifted for structures and 3×3 for energies, which are extrapolated from a Gaussian smearing of 0.2 eV. Each energy had a search for lower electronic states. rev-vdW-DF2's also tested for a magnet, and the other methods have spin only where it found one. Free molecules and solids were relaxed in rev-vdW-DF2 too, in cells and meshes of their own, and each method has one cutoff for them and the slab. Atoms count as bonded within 1.22 times the sum of their covalent radii plus 0.1 Å, and hollows of different stacking aren't told apart. Wavenumbers are with the slab held still, so by the reduced mass the stretch of a bond to one of its atoms is too low, by up to about half where that atom is much the lighter.", "search": "The learned potential PET-MAD relaxed 112 starts, which were made by docking it at random sites. It then tried 64 changes to the lowest. Another learned potential relaxed 144 more starts. DFT relaxed 2 of the proposed structures.", "known_errors": ["Against 9 binding energies of H, O and small molecules on Ru, Rh and Ir, derived from measurements, the mean absolute error was 0.33 eV (29% of the mean size) in rev-vdW-DF2, 0.49 (43%) in r²SCAN+rVV10, 0.33 (29%) in optB88-vdW and 0.29 (25%) in RPBE. In rev-vdW-DF2, all of them were too strong. RPBE's error is mostly that of NH₃ and two alkanes, which it binds too weakly or not at all. In rev-vdW-DF2, 7 differences between them of over 0.2 eV (0.61 on average) were 25% off, and 100% had the right sign. So rev-vdW-DF2 missed our pass mark (0.2 eV and 25%, with differences under 50% off and 85% right in sign). Trends between faces are barely tested. No measured case had a halogen, a precursor or a large ligand, or was on Mo or a compound.", "A random 75 early fragments were searched again, about three times as hard and from another seed. In rev-vdW-DF2 that found a state over 0.1 eV lower (3% of a mean formation energy) in 6 of them, by at most 0.8 eV. The larger ones among them had had about 50 to 65 starts on PET-MAD, where later ones have 112."], "first_starts_that_became_something_else_on_PET-MAD": {"SiCl2* + Cl*": 26}, "formation_energy_eV": {"reaction": "3 HCl(g) + SiH4(g) → SiCl3* + 3.5 H2(g)", "rev-vdW-DF2": -4.28, "r²SCAN+rVV10": -4.3, "optB88-vdW": -4.38, "RPBE": -2.95, "range": "1.43 eV, 36% of their mean size (0.10 eV without RPBE)", "signs": "agree"}, "in_rev-vdW-DF2": {"bonded": "Si to 1 Hf; Cl to 1 Hf (×2)", "bonds_to_the_slab_Å": {"Si2–Hf(s)": [2.62], "Cl3–Hf(s)": [2.67], "Cl4–Hf(s)": [2.63]}, "own_bonds_Å": {"Cl1–Si2": 2.09, "Si2–Cl3": 2.3, "Si2–Cl4": 2.31}, "bader_charge_e": -0.83, "bader_charges_e": {"Cl1": -0.73, "Si2": 1.29, "Cl3": -0.7, "Cl4": -0.7}, "work_function_eV": {"clean": 4.4, "with_it": 4.92}, "d_band_centre_of_the_bonded_atoms_when_clean_eV": 1.4, "largest_move_of_a_slab_atom_Å": 0.19, "wavenumbers_cm-1": "53 60 78 95 144 159 166 177 202 279 323 494", "poses_and_their_eV_above_it_on_the_structures_mesh": [["Si to 1 Hf; Cl to 1 Hf (×2)", 0.0], ["Cl to 1 Hf (×2); Si to 1 Hf", 0.32]], "structure_Å": "Cl1 0.00 0.00 3.41; Si2 -0.98 -0.64 1.68; Cl3 -1.35 -2.83 2.27; Cl4 -3.09 0.11 2.22; Hf(s) -0.40 -0.37 -0.86; Hf(s) -1.04 -3.62 -0.27; Hf(s) -3.40 0.96 -0.26"}, "run_times": ["a search for a fragment's poses with the learned potential PET-MAD (52 atoms): 432 s on 16 vCPUs (Intel Xeon).", "relaxations with a learned potential, and not DFT (52 atoms): 16 s on one shared H100.", "rev-vdW-DF2 relaxation of a slab, 3 runs (48 to 52 atoms): 69 to 119 s each on 16 vCPUs (Intel Xeon).", "rev-vdW-DF2 single point on a slab, with a search for lower electronic states, 3 runs (48 to 52 atoms): 25 to 248 s each on 16 vCPUs (AMD EPYC, Intel Xeon).", "r²SCAN+rVV10 single point on a slab, with a search for lower electronic states, 2 runs (48 to 52 atoms): 90 to 286 s each on 16 vCPUs (AMD EPYC, Intel Xeon).", "optB88-vdW single point on a slab, with a search for lower electronic states, 2 runs (48 to 52 atoms): 50 to 70 s each on 16 vCPUs (AMD EPYC, Intel Xeon).", "RPBE single point on a slab, with a search for lower electronic states, 2 runs (48 to 52 atoms): 24 to 89 s each on 16 vCPUs (AMD EPYC, Intel Xeon).", "rev-vdW-DF2 force constants of an adsorbate by finite differences in the DFT code (52 atoms): 522 s on 16 vCPUs (Intel Xeon)."]}